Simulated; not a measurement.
{"formula": "Na2MgNiF6", "space_group": "P2_1/c", "property": "magnetic ordering temperature, exchange couplings and magnons", "method": {"name": "r²SCAN+U (U = 2.4 eV on Ni) fit to collinear orders' energies, with a classical Monte Carlo", "program": "The DFT code and UppASD 6.0.2", "known_error": "On oxides and fluorides with a U it was mostly too low, and came within a quarter of the measured ordering temperature for 7 of 9 in our first test but only 1 of 11 in a second, where it gave 0.1 to 2 times the measured one, and it was far too high for a ferromagnetic iodide."}, "notes": ["These values belong to the calculated collinear order, which may well not be the real one, and another order would have others.", "The couplings are from the energies of collinear orders, with the relaxed crystal held. 18 runs were made, in cells of up to 40 atoms. The k-meshes have 18 to 36 points.", "The model leaves out anisotropy, which can hold a collinear order against a small gain.", "The Curie–Weiss temperature is much rougher than an ordering temperature, and can have the wrong sign where couplings compete.", "A coupling's neighbours are the number of such pairs that an atom of its first site has, on average.", "With the same couplings, quantum spins S would have mean-field and Curie–Weiss temperatures (S + 1)/S times as large as these classical ones.", "With a U the couplings and magnons may still be too strong. Classical spins order too low, which can hide that in the temperature.", "The remaining notes are on the crystal's structure and ground state.", "In our tests on five chlorides and bromides, the gap in r²SCAN with a U was up to 1.5 eV too narrow. We have tested no fluoride, whose gap may be several eV too narrow.", "r²SCAN+U can choose the wrong magnetic order, or give one to a crystal that really has none."], "caution": "Some of these results are doubtful; see the notes after them.", "structure": {"cell": {"a": 5.326, "b": 5.509, "c": 9.303, "beta": 124.8}, "sites": [["Na", "4e", 0.2658, 0.0565, 0.75], ["Mg", "2a", 0, 0, 0], ["Ni", "2d", 0.5, 0, 0.5], ["F", "4e", 0.148, 0.0333, 0.2482], ["F", "4e", 0.2493, 0.7042, 0.0526], ["F", "4e", 0.3511, 0.2003, 0.052]], "relaxed_in": "r²SCAN+U (U = 2.4 eV on Ni)", "starting_structure": "a calculated one from the Alexandria database"}, "values": {"neel_temperature_K": null, "mean_field_temperature_K": null, "curie_weiss_temperature_K": -0.75, "model_keeps_the_order": false, "magnon_bandwidth_meV": null, "mean_spins_with_what_they_induce_μB": {"Ni": 2.0}, "chief_couplings": [{"pair": "Ni–Ni", "distance_Å": 5.33, "neighbours": 2, "spins": "parallel", "J_meV": 0.0}, {"pair": "Ni–Ni", "distance_Å": 5.41, "neighbours": 4, "spins": "opposed", "J_meV": -0.02}, {"pair": "Ni–Ni", "distance_Å": 5.41, "neighbours": 4, "spins": "opposed", "J_meV": -0.01}, {"pair": "Ni–Ni", "distance_Å": 5.51, "neighbours": 2, "spins": "parallel", "J_meV": -0.04}, {"pair": "Ni–Ni", "distance_Å": 7.64, "neighbours": 2, "spins": "parallel", "J_meV": 0.0}, {"pair": "Ni–Ni", "distance_Å": 7.66, "neighbours": 2, "spins": "parallel", "J_meV": 0.0}]}, "ground_state": {"method": "r²SCAN+U", "program": "dft", "energy_above_hull_meV_per_atom": 3, "magnetic_order": "antiferromagnetic", "kind_of_order_is_decided_in_this_method": false}, "notes_on_the_results": {"notes": ["They are fitted to E = −Σ J e·e over pairs of unit vectors, so a positive J favours parallel spins. There are 7 couplings, out to 9.3 Å, which take in those of longer bonds. Of the couplings, 1 is too small to tell from none, and taken as none. The fit has no separate term for 3 bonds within that reach, the shortest at 7.66 Å, so their couplings are either missing or taken in by others. The fit misses the energies by 0.00 meV per spin, where those energies span 0.14 meV per spin.", "All of one atom's couplings add up to: Ni +0.02 meV. In such a sum each counts as positive where it favours this order. In the model, parallel spins lie 0.11 meV per spin above this order, with the structure held.", "Cooled in UppASD, the model ends in a spiral or canted state, 0.03 meV per spin below this order. That gain is 77.6% of the cooled state's energy. In that state the Ni–Ni pairs at 5.41 Å that are opposed in this order have a mean cosine of −0.34, and the Ni–Ni pairs at 5.51 Å that are parallel in this order have a mean cosine of −0.77.", "In a classical Monte Carlo (UppASD) the cooled state orders at 0.11 K, against 0.34 K in mean field. Since that state isn't the collinear order that was calculated, neither of its temperatures is given as a value.", "The remaining notes are on the crystal's structure and ground state.", "The magnetic order is undecided, since the lowest states are too close to rank with confidence.", "The gap depends on the order: in r²SCAN+U and on the same k-points, another state, with a net moment of 2.0 μB per formula unit, has a gap that is 0.08 eV narrower."]}, "run_times": {"this_property": ["r²SCAN+U single point, 17 runs (spin-polarised): from 6 s to 35 s (both of those: 40 atoms, 24 k-points) on 16 vCPUs, summing to 5.5 min.", "r²SCAN+U single point (20 atoms, 36 k-points, spin-polarised): 26 s on 4 vCPUs (Intel Xeon).", "UppASD, classical Heisenberg Monte Carlo temperature scan with the model's ground state (2 spins and 16 couplings per cell, supercells of some thousands of spins): 23 s on 16 vCPUs (Intel Xeon).", "Together these used 95 vCPU-minutes."]}}